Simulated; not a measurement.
{"formula": "Li2PmSmSe4", "space_group": "P2/m", "property": "refractive index and optical absorption", "method": {"name": "r²SCAN by independent particles, moved to HSE06's gap, without excitons, local fields, phonons or spin–orbit coupling", "program": "our DFT code", "known_error": "We have no test with 4f electrons held in the core, and in our tests on 54 other crystals with direct gaps over 1.2 eV, it missed the refractive index measured below the gap by 3% on average."}, "notes": ["The 4f electrons of Pm and Sm are held in the core, so every transition from or to them is missing, and the real crystal can absorb light below these onsets.", "The onsets share the error of HSE06's gap. In our tests on six semiconductors with 4f electrons in the core, HSE06's gap was narrower than the measured one, mostly an edge of absorption, by 0.35 eV on average and by up to 0.6.", "The remaining notes are on the crystal's structure and ground state.", "Pm and Sm are calculated as trivalent, with their 4f electrons held in the core, so those moments and levels are left out. Their PAW files are pslibrary's, regenerated with an added f projector that was set by agreement with VASP.", "Sm's empty 4f level may really lie below the conduction band, and narrow the gap.", "The gap in r²SCAN is typically 20 to 30% too narrow, by our tests."], "values": {"refractive_index_at_long_wavelengths": 2.5, "electronic_permittivity": 6.27, "refractive_index_at_589_nm": 2.71, "refractive_index_at_589_nm_by_polarisation": {"perpendicular to the bc plane": 2.61, "along b": 2.76, "along c": 2.76}, "birefringence_at_long_wavelengths": 0.11, "birefringence_at_589_nm": 0.148, "abbe_number": null, "onset_of_direct_absorption_at_1_per_μm_eV": 3.14, "onset_above_band_gap_eV": 0.98, "onset_of_direct_absorption_at_10_per_μm_eV": 3.22, "direct_absorption_at_589_nm_per_μm": 0, "efficiency_of_an_ideal_solar_cell_0.5_μm_thick_by_direct_absorption_percent": 2.1}, "structure": {"cell": {"a": 6.949, "b": 4.156, "c": 7.199, "beta": 110.19}, "sites": [["Li", "1a", 0, 0, 0], ["Li", "1f", 0, 0.5, 0.5], ["Pm", "1e", 0.5, 0.5, 0], ["Sm", "1g", 0.5, 0, 0.5], ["Se", "2m", 0.2435, 0, 0.7464], ["Se", "2n", 0.2443, 0.5, 0.2496]], "relaxed_in": "r²SCAN", "starting_structure": "a calculated one from the Alexandria database"}, "ground_state": {"method": "r²SCAN", "program": "our DFT code", "energy_above_hull_meV_per_atom": 0, "magnetic_order_without_4f_moments": "none"}, "notes_on_the_results": {"notes": ["Every transition is moved up by 0.39 eV, which makes the least direct gap 2.17 eV, as in HSE06. That is also its band gap, to within 0.02 eV.", "The transition across r²SCAN's least direct gap, at Γ, is forbidden or nearly so: its Kane energy 2|p|²/m is under 0.01 eV. The first transition at that point whose mean Kane energy is 1 eV or more lies 1.01 eV higher.", "Direct absorption that is under 1 per μm, but can still matter in a thick piece, begins at the least direct gap of 2.17 eV.", "The polarisations' onsets lie close together: their spread, from where one reaches 1 per μm to where all do, is 0.02 eV.", "Up to 9 eV, the mean ε₂, smoothed by 0.1 eV, has peaks of 11 at 3.8 eV and 11 at 6.1 eV.", "The mean index rises by 0.1964 from 656 to 486 nm, for an Abbe number of 8.7, which doesn't count, since the crystal absorbs at or near those wavelengths.", "Sunlight (AM1.5G) offers 11.3 mA/cm² above the band gap of 2.16 eV, of which a film 500 nm thick on a mirror, with no reflection at its front, absorbs 1.3. With only the radiative loss of a perfect absorber with that gap, a film's efficiency would be 2.1%."]}, "run_times": {"this_property": ["Our DFT code, HSE06 single point with band energies (8 atoms, 54 k-points, bands at 3 k-points): 72 s on 16 vCPUs (Intel Xeon).", "Our DFT code, r²SCAN single point with independent-particle optics (8 atoms, 96 k-points, 48-point k-mesh for the optics, 93 bands, k·p interpolation between the k-points): 72 s on 4 vCPUs (Intel Xeon).", "Our DFT code, r²SCAN single point with independent-particle optics (8 atoms, 96 k-points, 1 k-point for the optics, 25 empty bands): 24 s on 4 vCPUs (Intel Xeon).", "Together these used 26 vCPU-minutes."]}}